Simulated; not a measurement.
{"formula": "Cs3Bi2Br9", "space_group": "P-3m1", "property": "refractive index and optical absorption", "method": {"name": "r²SCAN+rVV10 by independent particles, moved to HSE06's gap, without excitons, local fields, phonons or spin–orbit coupling", "program": "dft", "known_error": "In our tests on 54 crystals with direct gaps over 1.2 eV, it missed the refractive index measured below the gap by 3% on average, while Abbe numbers were about a quarter too high, and absorption near the edge was often only half the measured."}, "notes": ["If p, d or f levels of Bi form a band edge, spin–orbit coupling mixes them, which can shrink the spread between polarisations.", "The onsets share the error of HSE06's gap. In our tests on 56 compounds of Tl, Pb or Bi, HSE06 without spin–orbit coupling missed the measured gap by 0.5 eV on average, and was usually too wide.", "The remaining notes are on the crystal's structure and ground state.", "Without spin–orbit coupling, the gap in r²SCAN+rVV10 of a compound of Pb, Bi or Po can be far wider than the real one, as it is in PbTe and Bi₂Te₃.", "With spin–orbit coupling a gap in r²SCAN+rVV10 is usually too narrow, so it needn't be nearer the real one than the gap without."], "caution": "Some of these results are doubtful; see the notes after them.", "structure": {"cell": {"a": 7.896, "c": 9.798}, "sites": [["Cs", "1a", 0, 0, 0], ["Cs", "2d", "1/3", "2/3", 0.336], ["Bi", "2d", "1/3", "2/3", 0.8068], ["Br", "3e", 0.5, 0, 0], ["Br", "6i", 0.1638, 0.8362, 0.6593]], "relaxed_in": "r²SCAN+rVV10", "starting_structure": "a measured one from the Crystallography Open Database"}, "values": {"refractive_index_at_long_wavelengths": 2.07, "electronic_permittivity": 4.28, "refractive_index_at_589_nm": 2.2, "refractive_index_at_589_nm_by_polarisation": {"across c": 2.19, "along c": 2.2}, "birefringence_at_long_wavelengths": 0.004, "birefringence_at_589_nm": 0.01, "abbe_number": 10, "onset_of_direct_absorption_at_1_per_μm_eV": 3.19, "onset_above_band_gap_eV": 0.07, "onset_of_direct_absorption_at_10_per_μm_eV": 3.51, "direct_absorption_at_589_nm_per_μm": 0, "efficiency_of_an_ideal_solar_cell_0.5_μm_thick_by_direct_absorption_percent": 2.7}, "measured": ["The measured optical gap is 2.58 eV, from a Tauc plot, at room temperature, by diffuse reflectance, on a powder, taken here to be of the form with space group P-3m1 (Krajewska et al., Chemical Science, 2021).", "Another published value of the optical gap is 2.84 eV, at the exciton peak, at room temperature, by spectroscopic ellipsometry, on a single crystal, taken here to be of the form with space group P-3m1 (Valastro et al., Advanced Optical Materials, 2024).", "A measured optical gap includes the effect of vibrations, which usually narrow it, by as much as 1 eV in the widest gaps. The exciton's binding lowers it too, and only some calculations include that. It can lie above a calculated one where the gap is indirect or forbidden, or where it is read from a Tauc plot, which depends on the kind of transition that is assumed."], "ground_state": {"method": "r²SCAN+rVV10", "program": "dft", "energy_above_hull_meV_per_atom": 0, "magnetic_order": "none"}, "notes_on_the_results": {"notes": ["Every transition is moved up by 0.37 eV, which makes the least direct gap 3.15 eV, as in HSE06. The band gap in HSE06 is 3.13 eV, and without phonons nothing is absorbed between the two.", "The transition across r²SCAN+rVV10's least direct gap, at Γ, is allowed: its Kane energy 2|p|²/m is 2.22 eV, as a mean over polarisations (0.00 across c and 6.7 along c).", "Some polarisation reaches 1 per μm at 3.15 eV, and at 3.44 eV all of them do, a spread of 0.28 eV. By axis, it is first reached at 3.44 eV across c and 3.15 eV along c.", "Up to 10 eV, the mean ε₂, smoothed, has peaks of 6.7 at 4.2 eV, 5.4 at 5.1 eV and 4.6 at 8.2 eV.", "Sunlight (AM1.5G) offers 1.3 mA/cm² above the band gap of 3.13 eV, of which a film 500 nm thick on a mirror, with no reflection at its front, absorbs 1.1. With only the radiative loss of a perfect absorber with that gap, a film's efficiency would be 2.7%.", "Spin–orbit coupling, which is left out, narrows the least direct gap by 0.75 eV, and may move the onsets by as much. The Abbe number would be lower, with the edge so near to blue light. A solar cell's efficiency could be far from this one."]}, "run_times": {"this_property": ["HSE06 single point with band energies (14 atoms, 18 k-points, bands at 4 k-points): 28 s on 16 vCPUs (AMD EPYC).", "r²SCAN+rVV10 single point with independent-particle optics, 2 runs (14 atoms, 36 k-points): 40 s (1 k-point for the optics, 36 empty bands) and 5.2 min (89 empty bands) on 4 vCPUs (AMD EPYC).", "Together these used 31 vCPU-minutes."]}}